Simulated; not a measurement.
{"material": "amorphous SiO₂/largely crystalline HfO₂ with an oxide layer of 50% Be and 50% In", "family": "dipole layers between amorphous silica and largely crystalline hafnia", "design": {"dopant": "Be", "codopant": "In", "share": 50}, "added_cations_1e14_per_cm2": {"Be": 3.63, "In": 3.63}, "method": "Learned potentials made this structure. NEP89 quenched the two films, and PET-MAD relaxed them, and then, with every mass set to 25 u, melted the middle of the stack at 5000 K, held it at 3200 K for 4.5 ps, cooled it to 1400 K in 9 ps and then to 100 K, and relaxed it. r²SCAN at 500 eV (PAW, Γ point, dipole correction) then relaxed it for up to 12 steps, towards 0.12 eV/Å. Atoms tagged 0 stayed where the potentials put them, and those tagged 2 moved as one body. The undoped stacks' and crystalline oxides' values were calculated beforehand in the DFT code, with the same PAW files. A threshold shift is the vacuum step of a blank, which is the same stack with a layer of HfO₂, less this stack's.", "check_against_measurements": "This method missed its check: for six elements, differences between mean shifts were 0.32 V off, where 0.25 was allowed and predicting no change gives 0.44. That supports a large change's direction, and not its size. The other quantities are unchecked. No measured shift was compared for Be. No measured shift was compared for In.", "limits": "There is no silicon channel, gate metal or fixed charge, and the layer was put at the interface by hand. The potentials have no explicit long-range electrostatics. PET-MAD's energies favour large dipoles more than r²SCAN's do, so it probably exaggerates differences between layers. The slab's free faces can set its gap. The melt's height is fixed by an assumed volume for each oxide, which the added thickness mostly repeats.", "note": "This is one small glass. Its step scatters from glass to glass by 0.6 to 1.2 V, depending on the layer, so only the mean of many is a prediction. A state's shares are as the DFT code divides it among the atoms, and another division would give other shares.", "zero_of_the_shifts": "The blank only adds HfO₂ to HfO₂, which should shift nothing, yet its vacuum step lies 0.26 ± 0.05 V from that of the stack with no layer, for an unknown cause. So the zero of these shifts is unsure by about that much, and those from the blank were mostly more negative than the measured ones. This layer's mean shift is negative from the blank and positive from the stack with no layer, so the calculation doesn't show which way it moves a threshold.", "threshold_shift_of_all_cells_V": {"mean": -0.078, "standard_error": 0.077, "cells": 125, "mean_from_the_stack_with_no_layer": 0.182}, "r2SCAN": {"vacuum_step_hafnia_less_silica_eV": -1.212, "slab_gap_eV": 2.838, "highest_filled_state_shares": {"O": 0.95, "Si": 0.0, "Hf": 0.03, "Be": 0.02, "In": 0.01}, "lowest_empty_state_shares": {"O": 0.54, "Si": 0.02, "Hf": 0.11, "Be": 0.02, "In": 0.31}, "threshold_shift_V": 0.438, "largest_force_left_eV_per_angstrom": 0.513, "dopants": {"Be": {"effective_coordination_number": 2.85, "oxygen_bond_angstrom": 1.559, "share_of_its_oxygens_on_Si": 0.2, "share_of_its_oxygens_on_Hf": 0.6}, "In": {"effective_coordination_number": 4.75, "oxygen_bond_angstrom": 2.136, "share_of_its_oxygens_on_Si": 0.33, "share_of_its_oxygens_on_Hf": 0.67}}, "Si_O_Si_bridges": 43, "oxygens_on_one_Si": 10, "O_O_bonds": 0}, "structure_from_the_learned_potentials": {"cell_angstrom": [10.5, 10.5, 28.0], "elements": "O O O O O O Si O O O O Si O Si O O O O O O Si Si O O O Si O O Si Si O O Si O O O Si Si O O O Si O Si O Si O O O O O Si Si Si O O Si Si O Si O Si O Si O O O Si O O O Si O O O Hf O O O Hf Hf Hf O O O Hf Hf O O O O O O O O O O O Hf O O Hf O Hf O Hf O O Hf Hf O O Hf O O Hf Hf Hf O O O O O Hf Hf Hf O O O O O O Hf O O O Hf Hf O O Hf Hf O O Be In Be O O O O O Be O O Be In In O In O O", "tags": "100011010110110101000100011010111101001101001011100110001101101100100010121122221211212212122221111112212112212121122112222121111212211211122212111111111111111111", "positions_angstrom": [[10.482, 5.024, 12.662], [0.661, 9.747, 8.055], [6.392, 0.08, 5.79], [7.056, 6.276, 7.679], [9.246, 1.257, 11.888], [6.567, 4.256, 9.459], [3.548, 4.322, 8.301], [1.112, 0.57, 12.866], [1.014, 5.761, 5.432], [1.884, 9.069, 10.422], [5.527, 7.908, 13.169], [2.032, 4.522, 5.73], [5.076, 4.864, 15.408], [6.836, 9.442, 9.844], [0.21, 8.219, 5.936], [8.807, 2.171, 9.377], [8.786, 9.761, 6.779], [3.662, 5.401, 9.477], [6.623, 9.384, 8.204], [3.448, 2.837, 8.949], [7.683, 5.137, 8.61], [4.695, 8.517, 11.889], [4.848, 4.446, 7.332], [6.923, 8.059, 5.854], [3.56, 4.6, 5.079], [10.324, 5.971, 9.39], [5.218, 4.889, 11.591], [0.083, 6.417, 7.843], [1.582, 10.19, 9.328], [8.781, 2.547, 7.804], [7.982, 8.511, 10.514], [2.532, 4.937, 11.785], [1.696, 0.865, 14.348], [1.498, 8.998, 17.402], [0.452, 0.403, 5.676], [0.978, 2.835, 11.778], [10.4, 6.648, 6.233], [6.131, 1.59, 6.357], [0.565, 4.636, 9.976], [10.126, 8.992, 11.894], [1.228, 3.154, 5.282], [0.997, 4.438, 11.555], [7.602, 1.926, 6.916], [0.953, 1.858, 6.243], [0.372, 7.089, 10.364], [5.069, 4.354, 5.725], [8.731, 5.793, 9.637], [5.467, 9.031, 10.559], [7.668, 4.1, 14.318], [2.431, 1.623, 6.852], [10.278, 2.245, 7.297], [0.419, 1.354, 11.637], [8.103, 1.709, 10.736], [3.51, 1.493, 8.044], [5.62, 2.829, 5.405], [5.017, 1.381, 7.51], [8.581, 8.452, 12.066], [5.975, 3.627, 10.872], [8.871, 6.285, 5.746], [3.83, 5.62, 11.081], [0.756, 0.833, 10.156], [7.275, 6.494, 6.088], [3.922, 7.194, 11.341], [0.934, 8.178, 11.392], [2.263, 4.556, 7.342], [8.531, 4.134, 7.672], [7.156, 0.482, 10.339], [10.399, 9.663, 6.609], [6.222, 5.468, 5.333], [3.064, 0.186, 8.854], [1.741, 7.589, 12.62], [7.186, 9.444, 6.669], [7.517, 1.878, 19.266], [4.021, 10.298, 22.909], [2.092, 9.902, 14.986], [5.808, 8.266, 18.857], [9.257, 2.651, 20.908], [7.517, 7.858, 22.864], [7.523, 10.3, 22.912], [5.768, 3.899, 22.492], [5.757, 2.614, 18.707], [7.52, 1.24, 21.386], [2.192, 6.171, 17.228], [8.841, 4.435, 18.077], [4.019, 2.605, 22.859], [7.458, 0.289, 16.524], [4.023, 6.485, 21.386], [9.27, 0.121, 21.098], [9.263, 6.917, 17.226], [4.018, 5.048, 22.917], [0.789, 3.655, 18.371], [2.263, 2.645, 20.906], [0.523, 5.045, 22.921], [9.265, 7.899, 20.906], [5.772, 0.122, 21.094], [5.691, 2.326, 13.927], [7.242, 6.362, 15.332], [4.013, 6.627, 19.235], [2.331, 2.316, 18.641], [5.98, 1.733, 16.87], [10.26, 7.427, 14.911], [5.773, 9.15, 22.484], [5.766, 2.648, 20.903], [0.24, 5.416, 17.443], [7.518, 5.05, 22.921], [9.386, 2.654, 18.784], [5.544, 9.663, 15.769], [0.513, 2.603, 22.862], [9.267, 3.9, 22.496], [2.228, 7.616, 18.748], [5.772, 5.369, 21.102], [4.1, 1.57, 19.311], [7.52, 6.488, 21.391], [6.06, 4.473, 18.099], [3.942, 9.835, 12.48], [2.274, 9.147, 22.484], [0.524, 6.482, 21.389], [3.503, 9.746, 16.581], [3.63, 3.4, 17.434], [2.279, 7.894, 20.899], [7.513, 2.606, 22.864], [4.027, 7.856, 22.857], [9.271, 5.372, 21.109], [5.598, 7.772, 15.096], [4.02, 1.236, 21.384], [9.252, 5.643, 14.066], [10.308, 4.89, 15.624], [9.272, 9.534, 16.34], [0.518, 1.204, 19.028], [0.528, 7.853, 22.856], [6.929, 9.674, 18.1], [2.272, 5.367, 21.099], [9.271, 9.151, 22.489], [7.928, 1.224, 14.583], [9.071, 1.38, 17.265], [0.521, 10.294, 22.915], [7.53, 5.918, 17.542], [0.318, 0.238, 16.991], [0.632, 6.581, 19.261], [2.268, 0.119, 21.095], [0.519, 1.235, 21.389], [2.269, 3.898, 22.492], [0.551, 1.368, 15.36], [5.773, 7.897, 20.899], [6.552, 4.994, 14.886], [4.219, 5.467, 17.371], [7.221, 2.592, 14.176], [7.36, 2.937, 11.507], [4.958, 2.378, 10.944], [3.606, 7.86, 15.523], [7.901, 9.591, 13.003], [5.713, 7.102, 17.172], [9.579, 8.007, 16.174], [8.503, 7.006, 12.754], [3.95, 9.065, 18.369], [8.388, 0.425, 13.38], [1.714, 7.847, 14.572], [4.511, 2.809, 15.544], [3.077, 1.753, 14.256], [4.518, 1.27, 12.582], [2.47, 0.921, 17.178], [7.27, 6.822, 19.246]]}, "structure_after_r2SCAN": {"cell_angstrom": [10.5, 10.5, 28.0], "elements": "O O O O O O Si O O O O Si O Si O O O O O O Si Si O O O Si O O Si Si O O Si O O O Si Si O O O Si O Si O Si O O O O O Si Si Si O O Si Si O Si O Si O Si O O O Si O O O Si O O O Hf O O O Hf Hf Hf O O O Hf Hf O O O O O O O O O O O Hf O O Hf O Hf O Hf O O Hf Hf O O Hf O O Hf Hf Hf O O O O O Hf Hf Hf O O O O O O Hf O O O Hf Hf O O Hf Hf O O Be In Be O O O O O Be O O Be In In O In O O", "tags": "100011010110110101000100011010111101001101001011100110001101101100100010121122221211212212122221111112212112212121122112222121111212211211122212111111111111111111", "positions_angstrom": [[10.464, 5.118, 12.494], [0.661, 9.747, 8.055], [6.392, 0.08, 5.79], [7.056, 6.276, 7.679], [9.285, 1.238, 11.82], [6.584, 4.261, 9.463], [3.548, 4.322, 8.301], [1.338, 0.578, 12.618], [1.014, 5.761, 5.432], [1.899, 9.086, 10.418], [5.691, 7.785, 12.871], [2.032, 4.522, 5.73], [5.093, 5.24, 15.041], [6.821, 9.512, 9.811], [0.21, 8.219, 5.936], [8.796, 2.161, 9.368], [8.786, 9.761, 6.779], [3.67, 5.404, 9.461], [6.623, 9.384, 8.204], [3.448, 2.837, 8.949], [7.683, 5.137, 8.61], [4.715, 8.467, 11.761], [4.848, 4.446, 7.332], [6.923, 8.059, 5.854], [3.56, 4.6, 5.079], [10.332, 6.007, 9.392], [5.218, 4.909, 11.574], [0.083, 6.417, 7.843], [1.589, 10.186, 9.308], [8.781, 2.547, 7.804], [8.041, 8.675, 10.436], [2.543, 4.918, 11.774], [1.737, 0.908, 14.144], [1.096, 9.448, 17.456], [0.452, 0.403, 5.676], [0.928, 2.875, 11.729], [10.4, 6.648, 6.233], [6.131, 1.59, 6.357], [0.623, 4.67, 9.893], [10.17, 9.108, 11.842], [1.228, 3.154, 5.282], [1.002, 4.467, 11.478], [7.602, 1.926, 6.916], [0.953, 1.858, 6.243], [0.367, 7.119, 10.389], [5.069, 4.354, 5.725], [8.74, 5.8, 9.628], [5.442, 9.006, 10.426], [7.664, 4.375, 14.048], [2.431, 1.623, 6.852], [10.278, 2.245, 7.297], [0.459, 1.379, 11.523], [8.099, 1.727, 10.726], [3.51, 1.493, 8.044], [5.62, 2.829, 5.405], [5.017, 1.381, 7.51], [8.626, 8.578, 11.977], [5.991, 3.653, 10.868], [8.871, 6.285, 5.746], [3.823, 5.614, 11.06], [0.759, 0.883, 10.039], [7.275, 6.494, 6.088], [3.848, 7.198, 11.261], [0.96, 8.208, 11.413], [2.263, 4.556, 7.342], [8.531, 4.134, 7.672], [7.066, 0.548, 10.38], [10.399, 9.663, 6.609], [6.222, 5.468, 5.333], [3.064, 0.186, 8.854], [1.756, 7.666, 12.669], [7.186, 9.444, 6.669], [7.541, 2.29, 18.877], [4.048, 10.768, 22.526], [1.851, 10.0, 14.998], [5.771, 8.672, 18.464], [9.284, 3.121, 20.524], [7.544, 8.328, 22.48], [7.55, 10.77, 22.528], [5.795, 4.369, 22.108], [5.786, 3.044, 18.358], [7.547, 1.71, 21.003], [2.163, 6.81, 16.637], [8.862, 4.844, 17.716], [4.046, 3.075, 22.475], [7.511, 0.718, 16.206], [4.05, 6.955, 21.002], [9.297, 0.591, 20.714], [9.259, 7.323, 16.94], [4.045, 5.518, 22.534], [0.805, 4.082, 18.026], [2.29, 3.115, 20.523], [0.55, 5.515, 22.538], [9.292, 8.369, 20.522], [5.799, 0.592, 20.711], [5.669, 2.625, 13.617], [7.353, 6.643, 15.054], [4.046, 7.109, 18.814], [2.339, 2.712, 18.242], [5.934, 2.131, 16.534], [10.189, 7.736, 14.628], [5.8, 9.62, 22.1], [5.793, 3.118, 20.52], [0.23, 5.837, 17.152], [7.545, 5.52, 22.538], [9.438, 3.061, 18.421], [5.755, 10.168, 15.256], [0.54, 3.073, 22.478], [9.294, 4.37, 22.112], [2.213, 8.166, 18.393], [5.799, 5.839, 20.718], [4.122, 2.036, 18.93], [7.547, 6.958, 21.008], [6.023, 4.902, 17.749], [4.088, 9.799, 12.466], [2.301, 9.617, 22.101], [0.551, 6.952, 21.005], [3.77, 10.308, 15.97], [3.568, 3.869, 17.02], [2.306, 8.364, 20.516], [7.54, 3.077, 22.481], [4.054, 8.326, 22.474], [9.298, 5.843, 20.726], [5.858, 8.216, 14.744], [4.047, 1.706, 21.0], [9.278, 5.853, 13.88], [10.5, 5.208, 15.34], [9.177, 9.922, 15.942], [0.524, 1.674, 18.73], [0.556, 8.323, 22.472], [6.88, 10.093, 17.745], [2.299, 5.837, 20.715], [9.298, 9.622, 22.106], [7.916, 1.527, 14.236], [9.126, 1.802, 16.899], [0.548, 10.764, 22.531], [7.541, 6.302, 17.22], [0.328, 0.579, 16.657], [0.759, 6.933, 18.893], [2.295, 0.589, 20.712], [0.546, 1.705, 21.005], [2.296, 4.369, 22.108], [0.594, 1.674, 14.937], [5.8, 8.368, 20.516], [6.572, 5.341, 14.544], [4.218, 5.928, 16.947], [7.227, 2.887, 13.758], [7.394, 2.963, 11.533], [5.004, 2.386, 10.851], [3.865, 8.4, 15.118], [7.915, 9.653, 12.995], [5.778, 7.518, 16.768], [9.522, 8.394, 15.842], [8.51, 7.093, 12.511], [3.96, 9.507, 17.749], [8.438, 0.547, 13.22], [1.781, 7.805, 14.671], [4.549, 3.206, 15.225], [3.31, 1.461, 14.29], [4.692, 1.217, 12.471], [2.445, 1.259, 16.872], [7.261, 7.266, 18.885]]}, "run_times": ["melt and quench of 2 cells with the learned potential PET-MAD, 64 runs (162 atoms): 2,107 to 5,176 s each on 4 vCPUs (AMD EPYC, Intel Xeon).", "r²SCAN relaxation, 128 runs (162 atoms): 114 to 849 s each on 16 vCPUs (AMD EPYC, Intel Xeon).", "HSE06 single point, 4 runs (162 atoms): 663 to 802 s each on 16 vCPUs (Intel Xeon)."]}